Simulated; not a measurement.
{"formula": "CaCu6Ga2", "space_group": "P4/mmm", "property": "electric field gradients and quadrupole couplings", "method": {"name": "r²SCAN", "program": "dft", "known_error": "In our tests on 74 crystals, 83 quadrupole couplings of various elements lay typically 10% from the measured ones, and within 25% four times in five, though small ones can be far off."}, "notes": ["The gradients are for atoms at rest. Vzz is the tensor's principal value of largest size. A coupling is the size of eQVzz/h, for the isotope's tabulated quadrupole moment Q (Stone, IAEA, INDC(NDS)-0833, 2021). A site's number counts its element's sites in the structure's order."], "caution": "Some of these results are doubtful; see the notes after them.", "structure": {"cell": {"a": 4.09, "c": 7.961}, "sites": [["Ca", "1a", 0, 0, 0], ["Cu", "1b", 0, 0, 0.5], ["Cu", "1d", 0.5, 0.5, 0.5], ["Cu", "4i", 0, 0.5, 0.325], ["Ga", "2h", 0.5, 0.5, 0.1598]], "relaxed_in": "r²SCAN", "starting_structure": "a calculated one from the Alexandria database"}, "values": {"sites": {"Ca": {"Vzz_1e21_V_per_m2": -0.03}, "Cu1": {"Vzz_1e21_V_per_m2": 1.97, "asymmetry": 0.0, "Vzz_axis": "along c", "isotope": "63Cu", "quadrupole_coupling_size_MHz": 10.5, "highest_NQR_line_MHz": 5.23}, "Cu2": {"Vzz_1e21_V_per_m2": 1.74, "asymmetry": 0.0, "Vzz_axis": "along c (towards a neighbouring Ga)", "isotope": "63Cu", "quadrupole_coupling_size_MHz": 9.27, "highest_NQR_line_MHz": 4.63}, "Cu3": {"Vzz_1e21_V_per_m2": -0.55, "asymmetry": 0.83, "Vzz_axis": "at right angles to c", "isotope": "63Cu", "quadrupole_coupling_size_MHz": 2.91, "highest_NQR_line_MHz": 1.61}, "Ga": {"Vzz_1e21_V_per_m2": null}}}, "ground_state": {"method": "r²SCAN", "program": "dft", "energy_above_hull_meV_per_atom": 41, "magnetic_order": "none"}, "notes_on_the_results": {"notes": ["In 10²¹ V/m², Vzz comes out as −0.03 (asymmetry 0.00) at Ga. That isn't given as a value, since it changes much with the k-points.", "At Cu3, a coarser mesh of k-points changes the gradient by 6%.", "By Löwdin's projections, Cu1's d orbitals hold 9.81 electrons, and dxy + dx²−y² − (dxz + dyz)/2 − dz² is −0.01, with z along the axis of Vzz; Cu2's d orbitals hold 9.76 electrons, and dxy + dx²−y² − (dxz + dyz)/2 − dz² is +0.02, with z along the axis of Vzz; Cu3's d orbitals hold 9.76 electrons, and dxy + dx²−y² − (dxz + dyz)/2 − dz² is +0.03, with z along the axis of Vzz. These counts move charge from anions to cations, so they compare only between sites with like neighbours, and to about 0.03 electron. A positive imbalance makes Vzz more positive, but uneven p orbitals, which aren't counted, often outweigh it.", "At Ca, a coarser mesh of k-points may change the gradient by up to a quarter, or by 0.04 × 10²¹ V/m² where it is small.", "At Ca the asymmetry comes out as 0.00, and 43Ca's coupling and highest NQR line as 0.028 and 0.006 MHz. Only Vzz is given as a value, and it shows only that the gradient is near zero, since in a metal so small a one may be mostly the k-mesh's noise.", "Where the asymmetry is near 1, Vzz's sign and axis say little."]}, "run_times": {"this_property": ["r²SCAN single point with electric field gradients (9 atoms, 2,800 k-points): 23 s on 16 vCPUs (AMD EPYC).", "r²SCAN single point with electric field gradients (9 atoms, 1,440 k-points): 38 s on 4 vCPUs (AMD EPYC).", "r²SCAN single point (9 atoms, 648 k-points): 30 s on 4 vCPUs (AMD EPYC).", "Together these used 11 vCPU-minutes."]}}